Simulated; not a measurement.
{"formula": "Y2Ge3", "space_group": "Immm", "property": "surface energy and work function", "of": {"face": "(0 1 1)", "termination": "half a plane of Ge, with Y at 1.39 Å beneath it as cut"}, "method": {"name": "r²SCAN on a slab", "program": "dft", "known_error": "In our r²SCAN tests, work functions were 0.2 eV too low on average and up to 0.7 (37 faces of 16 crystals), and five elements' mean surface energies within 21% of measurement; compounds' are untested."}, "notes": ["The surface stress is rough: in our test on one face of a metal, it went from 0.8 to 1.9 N/m with the mesh and the thickness.", "The cut leaves half of one plane on each side, and a face that ends in a whole plane can have very different values.", "The cut breaks 18.7 Y–Ge (3.00 to 3.06 Å) and 9.3 Ge–Ge (2.81 Å) bonds per nm², for the two new faces together.", "The slab is bare and stoichiometric. A learned potential (PET-OMat) chose its cut and starting positions, from which r²SCAN relaxed it, with its middle held. A reconstruction may have been missed, and no other thickness was tried."], "structure": {"cell": {"a": 4.062, "b": 6.418, "c": 8.362}, "sites": [["Y", "4i", 0, 0, 0.2732], ["Ge", "2b", 0, 0.5, 0.5], ["Ge", "4g", 0, 0.3022, 0]], "relaxed_in": "r²SCAN", "starting_structure": "a calculated one from the Alexandria database", "slab": {"atoms": 30, "thickness_A": 15.3, "surface_cell": {"a": 5.65, "b": 8.06, "gamma": 70.2}}}, "values": {"surface_energy_J_per_m2": 0.83, "work_function_eV": 3.78, "tensile_surface_stress_averaged_over_directions_N_per_m": 0.7, "outer_atoms_move_out_from_slab_middle_A": {"Ge": -0.63}}, "ground_state": {"method": "r²SCAN", "program": "dft", "energy_above_hull_meV_per_atom": 25, "magnetic_order": "none"}, "notes_on_the_results": {"notes": ["The remaining notes are on the crystal's structure and ground state.", "The crystal lies 25 meV per atom above another structure of this formula, one from our own calculations in space group Fmmm."]}, "run_times": {"this_property": ["The learned potential PET-OMat, first guess at the structure, which DFT may not use (5 atoms): 8 s on 4 vCPUs (AMD EPYC).", "The learned potential PET-OMat, screening and relaxations of candidate slabs, 3 runs (at most 112 atoms): from 46 s (1 face) to 5.9 min (12 faces) on 16 vCPUs (AMD EPYC), summing to 7.9 min.", "r²SCAN relaxation in a fixed cell, 4 runs (cell with vacuum): from 22 s (25 atoms, 45 k-points, 5 steps) to 2.2 min (40 atoms, 28 k-points, 8 steps) on 16 vCPUs (AMD EPYC), summing to 4.0 min.", "r²SCAN single point, 6 runs: from 30 s (25 atoms, 98 k-points, cell with vacuum) to 88 s (40 atoms, 60 k-points, cell with vacuum) on 16 vCPUs (AMD EPYC), summing to 4.8 min.", "r²SCAN single point, 2 runs (5 atoms): 33 s (1,800 k-points) and 37 s (2,058 k-points) on 4 vCPUs (AMD EPYC).", "Together these used 4.5 vCPU-hours.", "These runs were for 4 cuts of its faces together."]}}